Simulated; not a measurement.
{"formula": "Ti2VSi2", "space_group": "P4/mbm", "property": "relaxed structure and formation energy", "method": {"name": "r²SCAN", "program": "dft", "known_error": "On magnetic metals in our tests, it missed measured formation enthalpies by 0.08 eV per atom and volumes by 2% on average. Its competing phases and elements may have used any of our builds. Put on one zero, their energies agreed within 0.13 meV per atom in nine of ten, but about one magnetic run in fifty ended in another state."}, "notes": ["A learned potential took the relaxation's first steps, and DFT finished it. No distortion of lower symmetry was looked for, except any that an order of spins or orbitals brings, so the crystal may be unstable against one.", "The hull is built from a list of measured and predicted phases of these elements, in the same method. Most of those were relaxed by a learned potential and then loosely by DFT, which in a few left the potential's cell as it was.", "In our tests the cohesive energies of 22 transition metals missed by 0.4 eV per atom on average, and a compound carries its elements' errors in proportion.", "The states at the Fermi level are averaged over about 0.1 eV.", "The formation energy is relative to ω-Ti (lower in r²SCAN than its usual form), bcc V and diamond Si.", "Our list of phases has no other structure of this formula, so none was compared."], "caution": "Some of these results are doubtful; see the notes after them.", "structure": {"cell": {"a": 6.452, "c": 3.476}, "sites": [["Ti", "4g", 0.1721, 0.6721, 0], ["V", "2b", 0, 0, 0.5], ["Si", "4h", 0.3706, 0.8706, 0.5]], "relaxed_in": "r²SCAN", "before_relaxation": {"source": "a calculated one from the Alexandria database", "space_group": "P4/mbm", "cell": {"a": 6.485, "c": 3.466}, "sites": [["Ti", "4g", 0.172, 0.672, 0], ["V", "2b", 0, 0, 0.5], ["Si", "4h", 0.3703, 0.8703, 0.5]]}}, "values": {"formation_energy_eV_per_atom": -0.743, "energy_above_hull_meV_per_atom": 56, "cohesive_energy_eV_per_atom": 5.42, "band_gap_eV": 0.0, "states_at_fermi_level_per_eV_per_atom": 0.4, "unenhanced_sommerfeld_coefficient_mJ_per_K2_per_mol_of_atoms": 0.95, "density_g_per_cm3": 4.66, "volume_Å3_per_atom": 14.47, "magnetic_order": "antiferromagnetic", "kind_of_order_is_decided_in_this_method": false, "net_moment_μB_per_formula_unit": 0.0, "dimensions_of_bonding": 3, "is_polar": false, "nearest_neighbours_Å": {"Si–Si": 2.36, "Ti–Si": 2.51, "V–Si": 2.53}, "neighbours": {"Ti": "6 Si (2 at 2.51 and 4 at 2.62 Å), 4 V at 2.95 Å and 7 Ti (1 at 3.14, 4 at 3.38 and 2 at 3.48 Å)", "V": "4 Si at 2.53 Å and 8 Ti at 2.95 Å [distorted cuboctahedron]", "Si": "1 Si at 2.36 Å, 6 Ti (2 at 2.51 and 4 at 2.62 Å) and 2 V at 2.53 Å"}, "shortest_distances_of_other_pairs_Å": {"V–V": 3.48}, "lowest_mixture_of_other_formulas": [{"formula": "Ti3V2Si3", "space_group": "P6_3/mcm", "share_of_atoms": 0.8, "formation_energy_eV_per_atom": -0.799, "structure_is_from": "the Materials Project"}, {"formula": "TiSi", "space_group": "Pnma", "share_of_atoms": 0.2, "formation_energy_eV_per_atom": -0.796, "structure_is_from": "the Materials Project"}], "energy_above_that_mixture_meV_per_atom": 56}, "notes_on_the_results": {"notes": ["The magnetic order is undecided, since the lowest states are too close to rank with confidence. Only some starts reach its moments, and DFT often gives such a metal moments that the real one lacks, so this one's may not be real."]}, "run_times": {"relaxation_and_ground_state": ["The learned potential PET-OMat, first guess at the structure, which DFT may not use (10 atoms): 9 s on 4 vCPUs (AMD EPYC).", "r²SCAN single point, 14 runs: from 6 s (10 atoms, 216 k-points, light settings) to 32 s (20 atoms, 108 k-points, spin-polarised, light settings) on 4 vCPUs (AMD EPYC), summing to 3.3 min.", "r²SCAN single point, 8 runs (spin-polarised): from 14 s (20 atoms, 5×5×5 k-mesh, light settings) to 42 s (20 atoms, 320 k-points) on 16 vCPUs (AMD EPYC), summing to 3.3 min.", "r²SCAN relaxation, 2 runs (10 atoms, 252 k-points, 5 steps): 13 to 16 s each on 4 vCPUs (AMD EPYC).", "r²SCAN relaxation, 2 runs (20 atoms, 320 k-points, spin-polarised, 5 steps): 50 to 66 s each on 16 vCPUs (AMD EPYC).", "r²SCAN single point with band energies (20 atoms, 320 k-points, bands at 156 k-points, spin-polarised): 81 s on 16 vCPUs (AMD EPYC).", "Together these used 2.0 vCPU-hours."]}}